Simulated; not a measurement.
{"formula": "CaAg(SeO3)2", "space_group": "C2/c", "property": "refractive index and optical absorption", "method": {"name": "r²SCAN by independent particles, moved to HSE06's gap, without excitons, local fields, phonons or spin–orbit coupling", "program": "dft", "known_error": "We have no test on magnets, and in our tests on 54 other crystals with direct gaps over 1.2 eV, it missed the refractive index measured below the gap by 3% on average."}, "notes": ["The onsets share the error of HSE06's gap. We have no test on such magnets, and in our tests on 44 magnetic insulators of 3d metals HSE06 missed the measured gap by 0.7 eV on average.", "The remaining notes are on the crystal's structure and ground state.", "r²SCAN can choose the wrong magnetic order, or give one to a crystal that really has none."], "caution": "Some of these results are doubtful; see the notes after them.", "structure": {"cell": {"a": 7.729, "b": 5.315, "c": 14.803, "beta": 91.59}, "sites": [["Ag", "4a", 0, 0, 0], ["Ca", "4e", 0, 0.0668, 0.25], ["Se", "8f", 0.1369, 0.4994, 0.1076], ["O", "8f", 0.0324, 0.2179, 0.621], ["O", "8f", 0.038, 0.2958, 0.4035], ["O", "8f", 0.202, 0.4295, 0.2128]], "relaxed_in": "r²SCAN", "starting_structure": "a calculated one from the Open Quantum Materials Database"}, "values": {"refractive_index_at_long_wavelengths": 2.0, "electronic_permittivity": 4.01, "refractive_index_at_589_nm": 2.31, "refractive_index_at_589_nm_by_polarisation": {"at 19° from a": 1.82, "at 21° from c": 2.15, "along b": 2.83}, "birefringence_at_long_wavelengths": 0.399, "birefringence_at_589_nm": 1.01, "abbe_number": null, "onset_of_direct_absorption_at_1_per_μm_eV": 2.25, "onset_above_band_gap_eV": 0.04, "onset_of_direct_absorption_at_10_per_μm_eV": 2.25, "direct_absorption_at_589_nm_per_μm": 0, "efficiency_of_an_ideal_solar_cell_0.5_μm_thick_by_direct_absorption_percent": 10.4}, "ground_state": {"method": "r²SCAN", "program": "dft", "energy_above_hull_meV_per_atom": 64, "magnetic_order": "antiferromagnetic"}, "notes_on_the_results": {"notes": ["Every transition is moved up by 1.31 eV, which makes the least direct gap 2.25 eV, as in HSE06. The band gap in HSE06 is 2.21 eV, and without phonons nothing is absorbed between the two.", "The transition across r²SCAN's least direct gap is weak: its Kane energy 2|p|²/m is 0.08 eV, as a mean over polarisations. Several states lie at each end, and the Kane energy is summed over those at one end. No transition at that point up to 3.0 eV higher has a mean Kane energy of 1 eV. But absorption is strong just above that gap, so the transition across the least direct gap doesn't describe the edge.", "Some polarisation reaches 1 per μm at 2.25 eV, but from 2.42 to 2.68 eV none does, and only at 2.83 eV do they all. The first polarisation lies along b and the last nearly perpendicular to the bc plane, 85° apart. In between, the strongest absorption falls back to 0.00 per μm, at 2.51 eV.", "Up to 9 eV, the mean ε₂, smoothed by 0.1 eV, has peaks of 2.9 at 4.2 eV and 3.4 at 7.6 eV.", "The mean index doesn't rise from 656 nm to 486, where it is 2.16 and 1.97, so it has no Abbe number.", "Sunlight (AM1.5G) offers 10.4 mA/cm² above the band gap of 2.21 eV, of which a film 500 nm thick on a mirror, with no reflection at its front, absorbs 5.9. With only the radiative loss of a perfect absorber with that gap, a film's efficiency would be 10.4%. That is as uncertain as the absorption near the edge.", "The shift exceeds the gap that it corrects, so the strength of the absorption near the edge is uncertain. Where that absorption is strong, the index is uncertain too, even at long wavelengths. In a magnet one shift for all transitions is crude, and those within an ion's own shell, which colour many such crystals, are missing. Local fields, which are strong in a molecule or a molecular ion, would lower the index most along its bonds, and can halve the birefringence.", "A weaker band lies below the main absorption, and the onset at 1 per μm may be either's.", "The remaining notes are on the crystal's structure and ground state.", "Without a U, the gap in r²SCAN of a compound with moments on an open d shell can be several times too narrow."]}, "run_times": {"this_property": ["HSE06 single point with band energies (40 atoms, 18 k-points, bands at 7 k-points, spin-polarised): 97 s on 32 vCPUs (AMD EPYC).", "r²SCAN single point with independent-particle optics (40 atoms, 64 k-points, 340 bands, k·p interpolation between the k-points, spin-polarised): 4.0 min on 16 vCPUs (AMD EPYC).", "r²SCAN single point with independent-particle optics (40 atoms, 64 k-points, 1 k-point for the optics, 72 empty bands, spin-polarised): 2.8 min on 16 vCPUs (AMD EPYC).", "Together these used 2.7 vCPU-hours."]}}